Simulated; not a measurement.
{"formula": "TiTaW2", "space_group": "F-43m", "property": "orbital make-up of the electronic states", "method": {"name": "r²SCAN, with Löwdin's projections of the states", "program": "our DFT code", "known_error": "In our tests on 61 crystals, our DFT code and VASP agreed within 0.05 eV on a centre and 1 point on a share nine times in ten, but another choice of orbitals often changes a share by 10 to 60% of itself, and typically moves a centre by 0.1 eV, or by 0.3 for an early metal's d and 0.7 for a metal's p."}, "notes": ["Our DFT code projects the states on free atoms' orbitals, made orthogonal by Löwdin's method, and our own script averages over energy, so counts and shares are approximate.", "A shell's centre is the mean energy of the middle 80% of its filled states, over all its element's atoms, and its marks are the means around their 10% and 90% points. Its count includes its share of the bonds, so a formally empty shell has one too.", "Energies are from the Fermi level, and states are counted down to −17 eV. A shell may have gaps between its marks, so its centre is a mean and needn't be a level. Weight in a distant band can pull a mark far out, and the centre too.", "Densities of states are of both spins, and are converged to about 5%, except beside narrow peaks and in dips. Those at the Fermi level are averaged over about 0.1 eV, so beside a steep edge they take in its tail.", "The rest of the states lies in shells that aren't named, such as most elements' outer s, or in no orbital, as between the atoms. Most metals' empty p shells aren't projected on, so their neighbours' counts and shares take in part of that weight.", "These states are calculated without spin–orbit coupling, which would split Ta 5d and W 5d."], "values": {"filled_shells": {"Ti 3d": {"electrons_per_atom": 2.9, "centre_eV": -1.45, "lower_mark_eV": -3.9, "upper_mark_eV": -0.2}, "Ta 5d": {"electrons_per_atom": 4.1, "centre_eV": -1.98, "lower_mark_eV": -4.1, "upper_mark_eV": -0.3}, "W 5d": {"electrons_per_atom": 5.0, "centre_eV": -2.19, "lower_mark_eV": -4.0, "upper_mark_eV": -0.6}}, "states_at_the_fermi_level_per_eV_per_atom": 1.08, "mean_states_per_eV_per_atom_in_ranges_from_the_fermi_level": {"−1.5 to 0 eV": 1.19, "−0.3 to 0 eV": 1.27, "0 to 0.3 eV": 0.92, "0 to 1.5 eV": 0.52}, "shares_at_the_fermi_level_percent": {"Ti 3d": 32, "W 5d": 29, "Ta 5d": 25, "the rest": 14}, "states_at_the_fermi_level_per_eV_per_atom_of_its_element": {"Ti 3d": 1.39, "Ta 5d": 1.07, "W 5d": 0.62}}, "structure": {"cell": {"a": 6.397}, "sites": [["Ti", "4a", 0, 0, 0], ["Ta", "4c", 0.25, 0.25, 0.25], ["W", "4b", 0.5, 0.5, 0.5], ["W", "4d", 0.75, 0.75, 0.75]], "relaxed_in": "r²SCAN", "starting_structure": "a calculated one from the Open Quantum Materials Database"}, "ground_state": {"method": "r²SCAN", "program": "our DFT code", "energy_above_hull_meV_per_atom": 69, "magnetic_order": "none"}, "notes_on_the_results": {"notes": ["Within 1.5 eV of the Fermi level the density of states, per eV and atom and averaged over about 0.1 eV, is highest (1.45) at −0.75 eV. It stays above half of that from −2.28 to +0.42 eV, which reaches beyond those 1.5 eV. Within 1.5 eV of the Fermi level it is lowest (0.28) at +0.90 eV."]}, "run_times": {"this_property": ["Our DFT code, r²SCAN single point with density of states (4 atoms, 10×10×10 k-mesh, 18×18×18 k-mesh for the density of states): 24 s on 4 vCPUs (AMD EPYC)."]}}